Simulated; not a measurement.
{"formula": "Pd6Cu5In", "space_group": "Cmmm", "property": "orbital make-up of the electronic states", "method": {"name": "r²SCAN, with Löwdin's projections of the states", "program": "our DFT code", "known_error": "In our tests on 61 crystals, our DFT code and VASP agreed within 0.05 eV on a centre and 1 point on a share nine times in ten, but another choice of orbitals often changes a share by 10 to 60% of itself, and typically moves a centre by 0.1 eV, or by 0.3 for an early metal's d and 0.7 for a metal's p."}, "notes": ["Our DFT code projects the states on free atoms' orbitals, made orthogonal by Löwdin's method, and our own script averages over energy, so counts and shares are approximate.", "A shell's centre is the mean energy of the middle 80% of its filled states, over all its element's atoms, and its marks are the means around their 10% and 90% points. Its count includes its share of the bonds, so a formally empty shell has one too.", "Energies are from the Fermi level, and states are counted down to −12 eV, or −17 for In 5s and In 5p. A shell may have gaps between its marks, so its centre is a mean and needn't be a level. Weight in a distant band can pull a mark far out, and the centre too.", "Densities of states are of both spins, and are converged to about 5%, except beside narrow peaks and in dips. Those at the Fermi level are averaged over about 0.1 eV, so beside a steep edge they take in its tail.", "The rest of the states lies in shells that aren't named, such as most elements' outer s, or in no orbital, as between the atoms. Most metals' empty p shells aren't projected on, so their neighbours' counts and shares take in part of that weight.", "These states are calculated without spin–orbit coupling, which would split In 5p."], "structure": {"cell": {"a": 4.275, "b": 12.815, "c": 6.074}, "sites": [["Pd", "4k", 0, 0, 0.2394], ["Pd", "8n", 0, 0.3296, 0.2437], ["Cu", "2b", 0.5, 0, 0], ["Cu", "4i", 0, 0.1654, 0], ["Cu", "4j", 0, 0.1687, 0.5], ["In", "2c", 0.5, 0, 0.5]], "relaxed_in": "r²SCAN", "starting_structure": "a calculated one from the Open Quantum Materials Database"}, "values": {"filled_shells": {"Pd 4d": {"electrons_per_atom": 9.5, "centre_eV": -2.8, "lower_mark_eV": -4.6, "upper_mark_eV": -0.9}, "Cu 3d": {"electrons_per_atom": 9.8, "centre_eV": -2.11, "lower_mark_eV": -3.8, "upper_mark_eV": -1.0}, "In 5s": {"electrons_per_atom": 1.1, "centre_eV": -6.46, "lower_mark_eV": -8.3, "upper_mark_eV": -1.5}, "In 5p": {"electrons_per_atom": 2.1, "centre_eV": -3.97, "lower_mark_eV": -6.0, "upper_mark_eV": -1.1}}, "states_at_the_fermi_level_per_eV_per_atom": 0.21, "mean_states_per_eV_per_atom_in_ranges_from_the_fermi_level": {"−1.5 to 0 eV": 1.67, "−0.3 to 0 eV": 0.24, "0 to 0.3 eV": 0.21, "0 to 1.5 eV": 0.27}, "shares_at_the_fermi_level_percent": {"Pd 4d": 31, "Cu 3d": 24, "In 5p": 10, "In 5s": 3, "the rest": 32}, "states_at_the_fermi_level_per_eV_per_atom_of_its_element": {"Pd 4d": 0.13, "Cu 3d": 0.13, "In 5s": 0.065, "In 5p": 0.27}}, "ground_state": {"method": "r²SCAN", "program": "our DFT code", "energy_above_hull_meV_per_atom": 0, "magnetic_order": "none"}, "notes_on_the_results": {"notes": ["Within 1.5 eV of the Fermi level the density of states, per eV and atom and averaged over about 0.1 eV, is highest (4.13) at the lower end of that range. Within 1.5 eV of the Fermi level it is lowest (0.18) at +0.35 eV."]}, "run_times": {"this_property": ["Our DFT code, r²SCAN single point with density of states (12 atoms, 486 k-points, 2,816-point k-mesh for the density of states): 55 s on 16 vCPUs (AMD EPYC)."]}}